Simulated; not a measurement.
{"property": "formation energy and charge levels of a defect in a 2D semiconductor or insulator", "host": "monolayer antimonene (buckled honeycomb)", "formula": "Sb", "defect": "an adatom of O", "symbol": "O_ad", "series": ["Adatoms on monolayer antimonene, with what is put in changing", "Monolayers with O as an adatom, with the host changing"], "method": "Plane-wave PAW DFT in our DFT code, on a free-standing monolayer that repeats only in its plane, with no symmetry and no vibrations. r²SCAN+rVV10 made 98 rough relaxations in a cell of 24 sites at one k-point, from different sites, remade bonds, random moves and net spins, and from the lowest neutral shapes among 120 relaxations in the learned potential PET-MAD and in another. r²SCAN+rVV10 relaxed the lowest few at each charge in the main cell of 72 sites at Γ, and HSE06, which has no dispersion here, relaxed the lowest few of those, and each charge's shape at the next. r²SCAN+rVV10 also tried HSE06's lowest. rev-vdW-DF2 relaxed only r²SCAN+rVV10's lowest, or failing that HSE06's. Each of these three functionals has its own lattice, which is held. Forces were brought under 0.025 eV/Å. The charges from −2 to +2 were tried. The screened hybrid is a single point on HSE06's structure. It is r²SCAN with a share of exact exchange that follows the sheet's calculated screening, from 7% at short range to 100% at long range. Spin–orbit coupling is only in the values that name it, which are single points with any moment along the normal. Each listed charge's lowest state in the main cell was tested by our DFT code's search for lower electronic states. A charged cell is corrected to a lone defect by our own form of the dielectric-slab correction (after Komsa and others, Phys. Rev. X 4, 031044), with r²SCAN+rVV10's static polarisabilities and the far atoms' potentials.", "lab_check_and_known_error": "This kind missed its lab check for levels, sites and ionisation energies, and passed it for the type of doping. The levels were measured by tunnelling in Mo and W dichalcogenides on substrates, while these sheets are free, and are themselves uncertain by 0.1 to 0.35 eV. With spin–orbit shifts added, HSE06's one-electron levels missed 21 measured depths by 0.30 eV on average (14% of the gap, against a mark of 10%), mostly by being shallower, and ordered 87% of clearly different pairs rightly. Its charge transition levels missed 12 by 0.29 eV (15%), the screened hybrid's by 0.27 (14%), and both ordered only 55% rightly. HSE06 had the measured type of doping in 24 of 26 cases, and the site, shape or spin in 10 of 14, some of them measured on thicker crystals, and two hosts' ionisation energies missed by 3% on average. Before doubtful measurements were set aside those were 25 of 29, 10 of 15 and, for three hosts, 6%. No formation energy was checked against a measurement. In r²SCAN+rVV10, and mostly in Mo and W dichalcogenides, a cell about twice as large moved formation energies and levels by 0.02 eV on average (under 1% of the mean energy or gap), though a shallow carrier's can move by 0.2. In that functional VASP repeated 49 formation energies to 0.02 eV on average (0.7% of their mean size), and 99 levels to under 0.01 eV (0.3% of the gap). In 59 cases from across this kind, a search with three times the starts found an HSE06 state that was over 0.1 eV lower (4% of a typical gap) at 10 of 195 charges, by up to 0.85 eV, though at none in a Mo or W dichalcogenide.", "definitions": "A defect counts as named while its guests stay near their sites and no other atom leaves its own by most of a bond. Other defects of the same atoms, such as swaps, weren't searched in full. Charge transition levels are thermodynamic, between the lowest shapes and spins found at each charge, and include the weakly screened energy of charging a sheet in vacuum. Of the band gaps, only the screened hybrid's and G₀W₀'s have that energy too, so a level just beyond another method's edge (a negative depth) can be inside a free sheet's gap. The screened hybrid's depths can be a few tenths of an eV too large, as its gap is mostly wider than G₀W₀'s and lacks spin–orbit coupling. A substrate or a dielectric would narrow the gap, and make donors and acceptors shallower. A carrier spreads over the cell if its mean weight on the outer half of the atoms is over 60% of that on all. A charge that is only such a carrier isn't counted, and a method that doesn't hold a charge has no value for its levels. A defect that is positive at mid-gap acts as a donor, and one that is negative as an acceptor, while a neutral one may still be a deep trap. There two charges are given where a level lies within 0.1 eV, and a neutral defect's spread carrier counts as given up. The screening length is 2π times the in-plane polarisability. One-electron levels are Kohn–Sham eigenvalues above that method's valence band, aligned by the far atoms with no charge correction. They're among the ten bands on either side of the last filled one, less those that spread over the cell. Without spin or spin–orbit coupling each holds two electrons. HSE06's solid reservoirs have r²SCAN+rVV10's cells, which are scaled to its own minimum unless they hold layers, chains or molecules. In a limit that is rich in one of the host's elements, the monolayer sets the other's, and no further compound is considered. A method in which the monolayer is unstable against its elements has no such limits. Heights count from the bent sheet, and nearest atoms are in Å from the defect's middle, with z along the normal. Moments are Hirshfeld's. A small v is a vacancy.", "notes": ["In r²SCAN+rVV10 the level to the charge +2 lies well inside the valence band, and isn't listed.", "At the charge +1, r²SCAN+rVV10 didn't hold a further hole at the defect.", "At the charge -1, HSE06 didn't hold a further electron at the defect.", "At the charge -2, HSE06 didn't hold a further electron at the defect."], "host_values": {"lattice_constants_Å": {"HSE06": [4.08], "r²SCAN+rVV10": [4.071], "rev-vdW-DF2": [4.098]}, "bonds_in_HSE06_Å": {"Sb–Sb": [2.85]}, "band_gap_eV": {"HSE06": 1.8, "screened hybrid": 2.53, "r²SCAN+rVV10": 1.5, "rev-vdW-DF2": 1.22, "r²SCAN+rVV10 with spin–orbit coupling": 1.23, "G₀W₀ from r²SCAN, on HSE06's structure": 2.48}, "valence_band_from_the_vacuum_eV": {"HSE06": -5.24, "screened hybrid": -5.63, "r²SCAN+rVV10": -5.07, "rev-vdW-DF2": -4.96, "r²SCAN+rVV10 with spin–orbit coupling": -4.8}, "static_screening_length_in_r²SCAN+rVV10_Å": 31.1}, "formation_energy_when_neutral_eV": {"caution": "Some of these results are doubtful; see the notes after them.", "from O₂ gas": {"HSE06": -1.2, "r²SCAN+rVV10": -1.41, "rev-vdW-DF2": -1.48}, "notes_on_the_results": {"caution": ["The defect overlaps its images, so this value depends on the cell's size. In r²SCAN+rVV10 it moves by +0.18 eV from Γ to the zone's boundary. The defect bends or strains the whole cell, so its energies depend on the cell's size, and a substrate would change them."]}}, "energy_released_as_the_free_neutral_atom_joins_the_sheet_eV": {"HSE06": 3.91, "r²SCAN+rVV10": 4.25, "rev-vdW-DF2": 4.56}, "charge_with_the_Fermi_level_at_mid_gap": {"HSE06": "0", "screened hybrid": "0", "r²SCAN+rVV10": "0", "rev-vdW-DF2": "0"}, "charges_stable_within_the_gap": {"HSE06": [0], "screened hybrid": [0]}, "charge_transition_levels": [], "agreement_of_the_methods": "HSE06, r²SCAN+rVV10 and rev-vdW-DF2 agree on the sign of the formation energy from the elements, and span 0.28 eV, or 19% of the largest. HSE06, screened hybrid, r²SCAN+rVV10 and rev-vdW-DF2 agree on its charge at mid-gap.", "states": [{"charge": 0, "method": "HSE06", "net_spin_μB": 0, "structure": "One O lies 0.61 Å beyond the sheet's outer plane of atoms, bridging two atoms, with 2 Sb at 1.98 Å. Of the host's atoms, these have drawn apart: Sb–Sb from 2.85 to 3.47 Å. The sheet bends by 0.7 Å across the cell.", "Bader_charges_e": ["O -1.25"], "one_electron_levels_in_the_gap_eV": {"HSE06": [], "r²SCAN+rVV10 with spin–orbit coupling": []}, "nearest_atoms": ["O 0.00 0.00 2.05", "Sb -1.70 0.98 1.99", "Sb 0.98 -0.57 0.42", "Sb 3.34 0.57 1.51", "Sb 1.17 -3.18 1.51", "Sb -1.06 2.88 -0.05", "Sb -3.03 -0.53 -0.05", "Sb 0.99 4.17 1.47", "Sb -3.12 -2.95 1.48"]}], "lowest_neutral_shapes_of_the_search": [{"method": "r²SCAN+rVV10, roughly, in the small cell", "above_the_lowest_eV": 0.0, "net_spin_μB": 0, "structure": "One O lies 0.55 Å beyond the sheet's outer plane of atoms, bridging two atoms, with 2 Sb at 1.97 and 2.00 Å. Of the host's atoms, these have drawn apart: Sb–Sb from 2.86 to 3.45 Å. The sheet bends by 0.2 Å across the cell."}, {"method": "r²SCAN+rVV10, roughly, in the small cell", "above_the_lowest_eV": 0.72, "net_spin_μB": 0, "structure": "One O lies 0.97 Å beyond the sheet's outer plane of atoms, bridging two atoms, with 2 Sb at 1.98 Å. Of the host's atoms, these have drawn together: Sb–Sb from 4.07 to 3.00 Å. Of the host's atoms, these have drawn apart: Sb–Sb from 2.86 to 4.01 Å and Sb–Sb from 2.86 to 4.58 Å. The sheet bends by 0.4 Å across the cell."}, {"method": "r²SCAN+rVV10, roughly, in the small cell", "above_the_lowest_eV": 0.89, "net_spin_μB": 0, "structure": "One O lies 1.26 Å beyond the sheet's outer plane of atoms, in line with a site of Sb along the normal, with 1 Sb at 1.84 Å. The sheet bends by 0.2 Å across the cell."}], "run_times": ["r²SCAN+rVV10 single point in our DFT code (24 atoms): 11 s on 4 vCPUs (AMD EPYC).", "r²SCAN+rVV10 rough relaxations of the search, up to eight in turn, in our DFT code, 15 runs (25 atoms): 84 to 1,384 s each on 4 vCPUs (AMD EPYC, Intel Xeon).", "relaxations with a learned potential, and not DFT (25 atoms): 11 s on one shared H100.", "relaxations with the learned potential PET-MAD, and not DFT (25 atoms): 118 s on 16 vCPUs (AMD EPYC).", "r²SCAN+rVV10 single point in our DFT code, 3 runs (72 to 73 atoms): 57 to 84 s each on 16 vCPUs (AMD EPYC, Intel Xeon).", "r²SCAN+rVV10 relaxation in our DFT code, 12 runs (73 atoms): 96 to 588 s each on 16 vCPUs (AMD EPYC, Intel Xeon).", "HSE06 single point in our DFT code (72 atoms): 11 s on one H200.", "HSE06 relaxation in our DFT code, 2 runs (73 atoms): 18 to 22 s each on one H200.", "HSE06 relaxation in our DFT code (73 atoms): 1,734 s on 16 vCPUs (Intel Xeon).", "HSE06 search for a lower electronic state in our DFT code (73 atoms): 40 s on one H200.", "r²SCAN+rVV10 search for a lower electronic state in our DFT code (73 atoms): 320 s on 16 vCPUs (Intel Xeon).", "screened hybrid single point in our DFT code (72 atoms): 38 s on one H200.", "screened hybrid single point with a search for a lower electronic state in our DFT code (73 atoms): 53 s on one H200.", "rev-vdW-DF2 single point in our DFT code (72 atoms): 94 s on 16 vCPUs (Intel Xeon).", "rev-vdW-DF2 relaxation with a search for a lower electronic state in our DFT code (73 atoms): 121 s on 16 vCPUs (Intel Xeon).", "r²SCAN+rVV10 spin–orbit single point in our DFT code (72 atoms): 11 s on one H200.", "r²SCAN+rVV10 spin–orbit single point with a search for a lower electronic state in our DFT code (73 atoms): 11 s on one H200."]}